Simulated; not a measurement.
{"formula": "CaScRh4", "space_group": "F-43m", "property": "orbital make-up of the electronic states", "method": {"name": "r²SCAN, with Löwdin's projections of the states", "program": "our DFT code", "known_error": "In our tests on 61 crystals, our DFT code and VASP agreed within 0.05 eV on a centre and 1 point on a share nine times in ten, but another choice of orbitals often changes a share by 10 to 60% of itself, and typically moves a centre by 0.1 eV, or by 0.3 for an early metal's d and 0.7 for a metal's p."}, "notes": ["Our DFT code projects the states on free atoms' orbitals, made orthogonal by Löwdin's method, and our own script averages over energy, so counts and shares are approximate.", "A shell's centre is the mean energy of the middle 80% of its filled states, over all its element's atoms, and its marks are the means around their 10% and 90% points. Its count includes its share of the bonds, so a formally empty shell has one too.", "Energies are from the Fermi level, and states are counted down to −12 eV, or −17 for Sc 3d. A shell may have gaps between its marks, so its centre is a mean and needn't be a level. Weight in a distant band can pull a mark far out, and the centre too.", "Densities of states are of both spins, and are converged to about 5%, except beside narrow peaks and in dips. Those at the Fermi level are averaged over about 0.1 eV, so beside a steep edge they take in its tail.", "The rest of the states lies in shells that aren't named, such as most elements' outer s, or in no orbital, as between the atoms. Most metals' empty p shells aren't projected on, so their neighbours' counts and shares take in part of that weight.", "The empty d shell of Ca is projected on for the shares, and not for the counts.", "The d shells of Ca and Sc are wide enough to take in part of the neighbours' states, so their weight in the filled states and at the Fermi level can be too high."], "structure": {"cell": {"a": 7.392}, "sites": [["Ca", "4a", 0, 0, 0], ["Sc", "4c", 0.25, 0.25, 0.25], ["Rh", "16e", 0.6248, 0.6248, 0.6248]], "relaxed_in": "r²SCAN", "starting_structure": "a calculated one from the Alexandria database"}, "values": {"filled_shells": {"Sc 3d": {"electrons_per_atom": 1.7, "centre_eV": -2.09, "lower_mark_eV": -3.9, "upper_mark_eV": -0.7}, "Rh 4d": {"electrons_per_atom": 8.4, "centre_eV": -2.48, "lower_mark_eV": -4.4, "upper_mark_eV": -0.6}}, "states_at_the_fermi_level_per_eV_per_atom": 0.64, "mean_states_per_eV_per_atom_in_ranges_from_the_fermi_level": {"−1.5 to 0 eV": 1.29, "−0.3 to 0 eV": 1.08, "0 to 0.3 eV": 0.52, "0 to 1.5 eV": 0.62}, "shares_at_the_fermi_level_percent": {"Rh 4d": 83, "Sc 3d": 7, "Ca 3d": 3, "the rest": 8}, "states_at_the_fermi_level_per_eV_per_atom_of_its_element": {"Ca 3d": 0.11, "Sc 3d": 0.26, "Rh 4d": 0.8}}, "ground_state": {"method": "r²SCAN", "program": "our DFT code", "energy_above_hull_meV_per_atom": 40, "magnetic_order": "none"}, "notes_on_the_results": {"notes": ["Within 1.5 eV of the Fermi level the density of states, per eV and atom and averaged over about 0.1 eV, is highest (2.08) at −0.75 eV. Within 1.5 eV of the Fermi level it is lowest (0.40) at +1.25 eV."]}, "run_times": {"this_property": ["Our DFT code, r²SCAN single point with density of states, 2 runs (6 atoms, 8×8×8 k-mesh, 15×15×15 k-mesh for the density of states): 25 to 26 s each on 4 vCPUs (AMD EPYC).", "Of these, the runs added for the analysis of the shells (methods run: r²SCAN) used 1.7 vCPU-minutes.", "Of these, the runs added for the analysis of the Fermi level (methods run: r²SCAN) used 1.7 vCPU-minutes.", "A calculation may also rest on runs that weren't added for it."]}}